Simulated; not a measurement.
{"formula": "CuGaTe2", "space_group": "I-42d", "property": "relaxed structure and ground state", "method": {"name": "PBEsol", "program": "VASP 6.6.1", "in_general": "The crystal is relaxed with density functional theory in VASP, a plane-wave PAW code, using PBEsol, a GGA functional, with spin. DFT starts from a learned potential's guess (PET-MAD or PET-OMat) where that lies near the starting structure, and from the starting structure too where the guess goes far. A few collinear magnetic orders are tried wherever a moment survives, and the relaxation keeps the starting symmetry unless such an order lowers it. All this is at 0 K, for perfectly ordered crystals, without zero-point energy, spin–orbit coupling, a Hubbard U or long-range dispersion forces. VASP gives the energies, forces and stresses, and our own optimiser moves the atoms and the cell, with the stress corrected for the finite cutoff.", "caveats": ["Spin–orbit coupling, which is left out, may narrow or close this gap. In our tests on 257 tellurides, pooled over methods from PBE and r²SCAN to hybrids and G₀W₀, it took 0.2 eV off the gap in the median, and up to 0.6."]}, "structure": {"cell": {"a": 5.987, "c": 11.958}, "sites": [["Cu", "4a", 0, 0, 0], ["Ga", "4b", 0, 0, 0.5], ["Te", "8d", 0.2352, 0.25, 0.125]], "relaxed_in": "PBEsol", "starting_structure": "a calculated one from the Materials Project", "before_relaxation": {"space_group": "I-42d", "cell": {"a": 6.025, "c": 12.025}, "sites": [["Cu", "4a", 0, 0, 0], ["Ga", "4b", 0, 0, 0.5], ["Te", "8d", 0.2386, 0.25, 0.125]]}}, "values": {"volume_Å3_per_atom": 26.79, "density_g_per_cm3": 6.02, "formation_energy_eV_per_atom": -0.234, "band_gap_eV": 0.34, "least_direct_gap_eV": 0.34, "magnetic_order": "none"}, "measured": ["Measured at an unlisted temperature: a = 5.994 Å and c = 11.910 Å (Hahn et al., Zeitschrift für anorganische und allgemeine Chemie 271, 153, 1953; COD 1542204). The relaxed volume is 0.2% larger. Only the cell is compared, since that entry's coordinates are uncertain."], "notes_on_the_results": {"notes": ["Relaxed CuGaTe₂: space group I-42d, 8 atoms in the primitive cell, 26.79 Å³ per atom, 6.02 g/cm³", "Neighbours: Cu has 4 Te at 2.54 Å [CuTe₄ tetrahedron]. Ga has 4 Te at 2.64 Å [GaTe₄ tetrahedron]. Te has 2 Cu at 2.54 Å and 2 Ga at 2.64 Å.", "Formation energy: −0.234 eV per atom, from fcc Cu (space group Fm-3m), α-Ga (space group Cmce) and trigonal Te (space group P3_121).", "Magnetism: no moments survive from a start with parallel spins.", "Band gap (PBEsol): 0.34 eV, direct, at Γ. Spin–orbit coupling, which is left out, may narrow or close this gap. In our tests on 257 tellurides, pooled over methods from PBE and r²SCAN to hybrids and G₀W₀, it took 0.2 eV off the gap in the median, and up to 0.6."]}, "run_times": {"this_calculation": ["VASP, PBEsol single point, 3 runs (8 atoms): from 18 s (3×3×3 k-mesh, spin-polarised, light settings) to 32 s (5×5×5 k-mesh) on 16 vCPUs, summing to 75 s.", "The learned potential PET-OMat, finite-difference Hessian to precondition DFT's relaxation (8 atoms): 15 s on 4 vCPUs (Intel Xeon).", "VASP, PBEsol relaxation (8 atoms, 75 k-points, 3 steps): 50 s on 16 vCPUs (AMD EPYC).", "VASP, PBEsol single point with band energies (8 atoms, 5×5×5 k-mesh, bands at 86 k-points): 65 s on 16 vCPUs (Intel Xeon).", "Together these used 52 vCPU-minutes."]}}